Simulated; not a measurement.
{"formula": "CuAu4Zn7", "space_group": "P-1", "property": "relaxed structure and formation energy", "method": {"name": "r²SCAN", "program": "dft", "known_error": "On alloys and other crystals with few anions or none in our tests, it missed measured formation enthalpies by 0.05 eV per atom and volumes by 1.5% on average. Its competing phases and elements may have used any of our builds. Put on one zero, their energies agreed within 0.13 meV per atom in nine of ten, but about one magnetic run in fifty ended in another state."}, "notes": ["The values with spin–orbit coupling rest on a further run, with no atom moved. All the others leave it out.", "The hull is built from a list of measured and predicted phases of these elements, in the same method. Most of those were relaxed by a learned potential and then loosely by DFT, which in a few left the potential's cell as it was.", "In our tests the cohesive energies of 22 transition metals missed by 0.4 eV per atom on average, and a compound carries its elements' errors in proportion.", "The states at the Fermi level are averaged over about 0.1 eV.", "A label such as Au1 counts that element's sites, in the structure's order.", "The formation energy is relative to fcc Cu, fcc Au and hcp Zn.", "Our list of phases has no other structure of this formula, so none was compared."], "values": {"formation_energy_eV_per_atom": -0.16, "energy_above_hull_meV_per_atom": 37, "cohesive_energy_eV_per_atom": 2.48, "band_gap_eV": 0.0, "states_at_fermi_level_per_eV_per_atom": 0.22, "unenhanced_sommerfeld_coefficient_mJ_per_K2_per_mol_of_atoms": 0.51, "density_g_per_cm3": 12.06, "volume_Å3_per_atom": 15.02, "magnetic_order": "none", "formation_energy_with_spin_orbit_eV_per_atom": -0.17, "band_gap_with_spin_orbit_eV": 0.0, "states_at_fermi_level_with_spin_orbit_per_eV_per_atom": 0.22, "dimensions_of_bonding": 3, "is_polar": false, "nearest_neighbours_Å": {"Zn–Zn": 2.58, "Cu–Au": 2.61, "Cu–Zn": 2.61, "Au–Zn": 2.64}, "neighbours": {"Cu": "10 Zn at 2.61 to 2.99 Å and 2 Au at 2.61 Å [cuboctahedron]", "Au1": "9 Zn at 2.64 to 2.82 Å and 3 Au (1 at 2.97, 1 at 3.01 and 1 at 3.06 Å) [anticuboctahedron]", "Au2": "1 Cu at 2.61 Å, 7 Zn at 2.70 to 2.78 Å and 4 Au at 2.93 to 3.06 Å", "Zn1": "4 Au (2 at 2.64 and 2 at 2.78 Å), 6 Zn (2 at 2.67, 2 at 2.86 and 2 at 2.90 Å) and 2 Cu at 2.72 Å [cuboctahedron]", "Zn2": "1 Cu at 2.66 Å, 6 Au at 2.69 to 2.82 Å and 5 Zn at 2.71 to 3.19 Å", "Zn3": "6 Zn at 2.64 to 3.19 Å, 5 Au at 2.67 to 2.77 Å and 1 Cu at 2.82 Å [anticuboctahedron]", "Zn4": "7 Zn at 2.58 to 2.90 Å, 2 Cu at 2.61 and 2.99 Å and 3 Au (1 at 2.66, 1 at 2.70 and 1 at 2.78 Å)"}, "lowest_mixture_of_other_formulas": [{"formula": "AuZn", "space_group": "P2_13", "share_of_atoms": 0.55, "formation_energy_eV_per_atom": -0.232, "structure_is_by_analogy": true}, {"formula": "AuZn3", "space_group": "Pm-3n", "share_of_atoms": 0.233, "formation_energy_eV_per_atom": -0.18, "structure_is_from": "the Materials Project"}, {"formula": "Cu5Zn8", "space_group": "I-43m", "share_of_atoms": 0.217, "formation_energy_eV_per_atom": -0.126, "structure_is_from": "the Materials Project"}], "energy_above_that_mixture_meV_per_atom": 37}, "structure": {"cell": {"a": 4.979, "b": 5.443, "c": 7.173, "alpha": 108.2, "beta": 100.03, "gamma": 94.01}, "sites": [["Cu", "1a", 0, 0, 0], ["Au", "2i", 0.2267, 0.375, 0.6826], ["Au", "2i", 0.2903, 0.9292, 0.3145], ["Zn", "1c", 0, 0.5, 0], ["Zn", "2i", 0.1907, 0.8579, 0.6623], ["Zn", "2i", 0.2728, 0.4308, 0.3313], ["Zn", "2i", 0.4766, 0.2372, 0.0071]], "relaxed_in": "r²SCAN", "before_relaxation": {"source": "a calculated one from the Alexandria database", "space_group": "P-1", "cell": {"a": 5.065, "b": 5.388, "c": 7.17, "alpha": 100.22, "beta": 98.33, "gamma": 94.18}, "sites": [["Cu", "1a", 0, 0, 0], ["Au", "2i", 0.2215, 0.365, 0.6982], ["Au", "2i", 0.3253, 0.9562, 0.307], ["Zn", "1c", 0, 0.5, 0], ["Zn", "2i", 0.152, 0.8501, 0.6424], ["Zn", "2i", 0.2837, 0.4625, 0.348], ["Zn", "2i", 0.4902, 0.2448, 0.0335]]}}, "notes_on_the_results": {"notes": ["DFT reaches this structure both by itself and after a learned potential has taken the relaxation's first steps. No distortion of lower symmetry was looked for, except any that an order of spins or orbitals brings, so the crystal may be unstable against one.", "The AuZn in the mixture lies 10 meV per atom below a measured form, which is in space group Pm-3m (COD 1510322).", "No lower state came from starting with parallel spins."]}, "run_times": {"relaxation_and_ground_state": ["The learned potential PET-MAD, first guess at the structure, which DFT may not use (12 atoms): 14 s on 4 vCPUs (AMD EPYC).", "r²SCAN single point, 2 runs (12 atoms, 60 k-points, spin-polarised): 18 to 29 s each on 4 vCPUs (AMD EPYC).", "r²SCAN single point, 4 runs (12 atoms): from 12 s (216 k-points, light settings) to 28 s (480 k-points) on 16 vCPUs (AMD EPYC), summing to 75 s.", "r²SCAN relaxation, 4 runs (12 atoms): from 12 s (90 k-points, 7 steps) to 88 s (480 k-points, 10 steps) on 16 vCPUs, summing to 2.4 min.", "r²SCAN single point with band energies (12 atoms, 280 k-points, bands at 658 k-points): 37 s on 16 vCPUs (AMD EPYC).", "r²SCAN single point with density of states (12 atoms, 120 k-points, 960-point k-mesh for the density of states): 16 s on 16 vCPUs (AMD EPYC).", "r²SCAN+SOC single point with density of states (12 atoms, 120 k-points, 960-point k-mesh for the density of states): 94 s on 16 vCPUs (AMD EPYC).", "Together these used 1.7 vCPU-hours."]}}